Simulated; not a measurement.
{"formula": "CuScO2", "space_group": "R-3m", "property": "a calculation that gave no result", "of": {"calculation": "a search for hops in a learned potential", "settings": {"ion": "Cu", "by": "vacancy"}}, "method": {"name": "a search for hops in a learned potential, for the crystal as relaxed in r²SCAN", "program": "UPET 0.3.1, and the DFT code"}, "notes": ["The remaining notes are on the crystal's structure and ground state.", "r²SCAN binds monovalent Cu in oxides too weakly against divalent Cu and the metal, by about 0.1 eV for each Cu atom in our test against measurement. So it makes Cu₂O unstable against CuO and Cu, though the real one is stable.", "r²SCAN puts Cu's and Ag's filled d levels too high, so such a compound's gap is typically 0.8 to 1.5 eV too narrow, and can close."], "structure": {"cell": {"a": 3.216, "c": 17.031}, "sites": [["Cu", "3a", 0, 0, 0], ["Sc", "3b", 0, 0, 0.5], ["O", "6c", 0, 0, 0.107]], "relaxed_in": "r²SCAN", "starting_structure": "a measured one from the Crystallography Open Database"}, "ground_state": {"method": "r²SCAN", "program": "dft", "energy_above_hull_meV_per_atom": 12, "magnetic_order": "none"}, "notes_on_the_results": {"notes": ["No barrier is given for Cu by vacancies in all three directions, since the search in the learned potential failed to reach the saddle of a hop that may decide the barrier, and a second search, in PET-OMat, gave no sound path either. So DFT had no sound path to calculate. The search ran in the learned potential PET-MAD, in a supercell of 64 atoms that repeats every 9.3 Å, with the crystal's lattice held. The vacancy and its saddles were then relaxed again in a cell of 256 atoms (15.9 Å), whose energies are given. The potential has no notion of charge. Energies are counted from the vacancy's lowest form. The lowest hop is one of 3.22 Å along a, with its saddle at 1.17 eV. Of 2 candidate hops, 1 was followed to a saddle. Halfway along, and roughly relaxed by the potential in the smaller cell, one hop whose saddle wasn't reached lies at 3.39 eV. The search broke down there, so that is no result. Its band had its highest image at 8.32 eV when given up, which is no result either. The search was then repeated with PET-OMat as the potential. Halfway along, and roughly relaxed by the potential in the smaller cell, one hop whose saddle wasn't reached lies at 2.97 eV. The search broke down there, so that is no result. Its band had its highest image at 17.32 eV when given up, which is no result either. Every barrier, place, length and energy here, but the perfect crystal's, comes from structures that the learned potential relaxed and DFT didn't. Fixed settings of the search for hops, unless a run says otherwise: BFGS relaxes the defect's forms to 0.015 eV/Å or for 150 steps, whichever comes first. Each hop is first relaxed halfway along, in up to 5 of the roomiest ways past the atoms in between. Only hops that may bear on a barrier, and a few more, get a band, by one of those ways. Another way gets one only if its middle lies below that band's top, so a lower way can be missed. A band starts with 5 to 9 images between its ends, and has springs of 1 eV/Å² and the improved tangent. FIRE moves it to 0.3 eV/Å or for 25 steps, and then, with its top image climbing and looser limits for the others, to 0.04 eV/Å or for 80 steps. A band that passes a resting place is split there. A top image that hasn't settled is then moved on its own, by BFGS. A hop is given up if its ends relax to other places, if over 0.12 eV/Å is left on its top image, or if an atom jumps over 2.2 Å between images. In a larger cell BFGS relaxes each form and saddle to 0.01 eV/Å or for 110 steps, with a saddle kept from moving along its band. Any band still running 120 minutes into the search is stopped, and so is any relaxation at 180 minutes. In the supercell the potential has 1.15 eV for the saddle that limits its own easiest path, and on the same structures, with no atom moved, a second potential, PET-OMat, has 0.93 eV."]}, "run_times": {"this_calculation": ["The learned potential PET-MAD, relaxations and nudged elastic bands for a vacancy's hops, then single points of the smaller cell in PET-OMat (63 atoms, at least 1 path, minima and saddles relaxed again with 255 atoms): 6.9 min on 16 vCPUs (AMD EPYC).", "The learned potential PET-OMat, relaxations and nudged elastic bands for a vacancy's hops, then single points of the smaller cell in PET-MAD (63 atoms, at least 1 path, minima and saddles relaxed again with 255 atoms): 4.2 min on 16 vCPUs (Intel Xeon).", "Together these used 3.0 vCPU-hours."]}}